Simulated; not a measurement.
{"formula": "ZnAlF5", "space_group": "C2/c", "property": "refractive index and optical absorption", "method": {"name": "r²SCAN by independent particles, moved to HSE06's gap, without excitons, local fields, phonons or spin–orbit coupling", "program": "dft", "known_error": "In our tests on 54 crystals with direct gaps over 1.2 eV, it missed the refractive index measured below the gap by 3% on average, while Abbe numbers were about a quarter too high, and absorption near the edge was often only half the measured."}, "notes": ["The onsets rest on HSE06's gap, which is too narrow in such halides, and leave out excitons, which lower a real edge and so take back part of that error. In our tests on five, that gap lay from 1.5 eV under the measured edge of absorption to 0.3 above it.", "The remaining notes are on the crystal's structure and ground state.", "The gap of a halide in r²SCAN is typically 25 to 35% too narrow, by our tests."], "structure": {"cell": {"a": 8.154, "b": 6.136, "c": 7.081, "beta": 115.64}, "sites": [["Zn", "4e", 0, 0.5063, 0.25], ["Al", "4a", 0, 0, 0], ["F", "4e", 0, 0.9592, 0.25], ["F", "8f", 0.0154, 0.2931, 0.4834], ["F", "8f", 0.2423, 0.0264, 0.1237]], "relaxed_in": "r²SCAN", "starting_structure": "a calculated one from the Alexandria database"}, "values": {"refractive_index_at_long_wavelengths": 1.41, "electronic_permittivity": 2.0, "refractive_index_at_589_nm": 1.42, "refractive_index_at_589_nm_by_polarisation": {"along b": 1.41, "perpendicular to the bc plane": 1.42, "along c": 1.43}, "birefringence_at_long_wavelengths": 0.013, "birefringence_at_589_nm": 0.013, "abbe_number": 120, "onset_of_direct_absorption_at_1_per_μm_eV": 8.74, "onset_above_band_gap_eV": 0.71, "onset_of_direct_absorption_at_10_per_μm_eV": 9.29, "direct_absorption_at_589_nm_per_μm": 0, "efficiency_of_an_ideal_solar_cell_0.5_μm_thick_by_direct_absorption_percent": 0.0}, "ground_state": {"method": "r²SCAN", "program": "dft", "energy_above_hull_meV_per_atom": 43, "magnetic_order": "none"}, "notes_on_the_results": {"notes": ["Every transition is moved up by 1.82 eV, which makes the least direct gap 8.09 eV, as in HSE06. The band gap in HSE06 is 8.02 eV, and without phonons nothing is absorbed between the two.", "The transition across r²SCAN's least direct gap, at Γ, is weak: its Kane energy 2|p|²/m is 0.11 eV, as a mean over polarisations. The first transition at that point whose mean Kane energy is 1 eV or more lies 0.83 eV higher.", "Direct absorption that is under 1 per μm, but can still matter in a thick piece, begins at the least direct gap of 8.09 eV.", "Some polarisation reaches 1 per μm at 8.64 eV, and at 8.86 eV all of them do, a spread of 0.21 eV. The first polarisation lies along b and the last nearly perpendicular to the bc plane, 90° apart.", "Up to 15 eV, the mean ε₂, smoothed by 0.1 eV, has peaks of 0.81 at 10.8 eV and 1.4 at 13.9 eV."]}, "run_times": {"this_property": ["HSE06 single point with band energies (14 atoms, 45 k-points, bands at 5 k-points): 12 s on 16 vCPUs (AMD EPYC).", "r²SCAN single point with independent-particle optics (14 atoms, 128 k-points, 90 bands, k·p interpolation between the k-points): 46 s on 4 vCPUs (AMD EPYC).", "r²SCAN single point with independent-particle optics (14 atoms, 128 k-points, 1 k-point for the optics, 27 empty bands): 16 s on 4 vCPUs (AMD EPYC).", "Together these used 7.3 vCPU-minutes."]}}